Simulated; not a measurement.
{"series": "Ions by the loss of L from AgClL (L neutral), in the gas", "what_changes": "the ligand L", "about": "These values are gathered from the members' own records, and the series may have further members that aren't given here. A pair of members is compared in the methods that have both. The methods disagree on it if two put it in opposite orders, each by more than any stated margin, and it's otherwise too close to tell if one is within that margin. Signs are counted likewise. A percentage is null where the mean size is within the margin. Agreement between methods doesn't show that they're right.", "quantities": [{"quantity": "the threshold at 0 K of dissociative ionisation, in eV", "methods_and_checks": ["A threshold is the least energy that an electron has to bring for the parts at rest, with no barrier or resonance calculated, and a negative one means that the step gives out energy. Single points in PySCF, in a triple-zeta basis with diffuse functions (quadruple zeta for CCSD(T)), on ωB97X-D3(BJ) structures, with a shared spin–orbit shift and, unless the value is vertical, zero-point energy. A member may never have been made. Each ion has the lowest form that any start reached. Other isomers weren't searched for, and may lie lower. The check that follows covers only the members that are marked as within it. On 16 measured thresholds of dissociative ionisation (of halomethanes, three hydrides and three carbonyls), ωB97M-V is off by a mean of 0.25 eV (2.1%), which passes the limit of 3% that was set beforehand, as do its trends."], "members": [{"member": "e⁻ + AgCl(C2H4) → AgCl⁺ + C2H4 + 2 e⁻ (L = C2H4, ethylene)", "ωB97M-V": 10.91, "PBE0-D3(BJ)": 11.06, "r²SCAN-D4": 11.3, "B2GP-PLYP-D3(BJ)": 11.06, "CCSD(T)": 11.09}, {"member": "e⁻ + AgCl(CO) → AgCl⁺ + CO + 2 e⁻ (L = CO, carbonyl)", "ωB97M-V": 10.82, "PBE0-D3(BJ)": 11.07, "r²SCAN-D4": 11.36, "B2GP-PLYP-D3(BJ)": 11.03, "CCSD(T)": 11.03}, {"member": "e⁻ + AgCl(N2) → AgCl⁺ + N2 + 2 e⁻ (L = N2, dinitrogen)", "ωB97M-V": 10.3, "PBE0-D3(BJ)": 10.43, "r²SCAN-D4": 10.65, "B2GP-PLYP-D3(BJ)": 10.43, "CCSD(T)": 10.47}, {"member": "e⁻ + AgCl(CNMe) → AgCl⁺ + CNMe + 2 e⁻ (L = CNMe, methyl isocyanide)", "ωB97M-V": 11.38, "PBE0-D3(BJ)": 11.6, "r²SCAN-D4": 11.83, "B2GP-PLYP-D3(BJ)": 11.61, "CCSD(T)": 11.63}, {"member": "e⁻ + AgCl(PH3) → AgCl⁺ + PH3 + 2 e⁻ (L = PH3, phosphine)", "ωB97M-V": 11.08, "PBE0-D3(BJ)": 11.26, "r²SCAN-D4": 11.46, "B2GP-PLYP-D3(BJ)": 11.29, "CCSD(T)": 11.28}, {"member": "e⁻ + AgCl(PMe3) → AgCl⁺ + PMe3 + 2 e⁻ (L = PMe3, trimethylphosphine)", "ωB97M-V": 11.61, "PBE0-D3(BJ)": 11.82, "r²SCAN-D4": 12.03, "B2GP-PLYP-D3(BJ)": 11.86, "CCSD(T)": 11.85}, {"member": "e⁻ + AgCl(NH3) → AgCl⁺ + NH3 + 2 e⁻ (L = NH3, ammine)", "ωB97M-V": 11.05, "PBE0-D3(BJ)": 11.15, "r²SCAN-D4": 11.32, "B2GP-PLYP-D3(BJ)": 11.16, "CCSD(T)": 11.23}], "agreement": {"margin": 0.05, "all methods": {"on_each_member's_sign": {"agree": 7, "disagree": 0}, "on_each_pair's_order": {"agree": 17, "disagree": 1, "too_close_to_tell": 3}}, "PBE0-D3(BJ) against ωB97M-V": {"on_each_member's_sign": {"agree": 7, "disagree": 0}, "on_each_pair's_order": {"agree": 19, "disagree": 0, "too_close_to_tell": 2}, "mean_difference": 0.177, "mean_absolute_difference_as_percent_of_the_mean_size": 1.6, "mean_absolute_difference_in_changes_between_members_as_percent_of_their_mean_size": 13.2}, "r²SCAN-D4 against ωB97M-V": {"on_each_member's_sign": {"agree": 7, "disagree": 0}, "on_each_pair's_order": {"agree": 17, "disagree": 1, "too_close_to_tell": 3}, "mean_difference": 0.4, "mean_absolute_difference_as_percent_of_the_mean_size": 3.6, "mean_absolute_difference_in_changes_between_members_as_percent_of_their_mean_size": 20.1}, "B2GP-PLYP-D3(BJ) against ωB97M-V": {"on_each_member's_sign": {"agree": 7, "disagree": 0}, "on_each_pair's_order": {"agree": 19, "disagree": 0, "too_close_to_tell": 2}, "mean_difference": 0.184, "mean_absolute_difference_as_percent_of_the_mean_size": 1.7, "mean_absolute_difference_in_changes_between_members_as_percent_of_their_mean_size": 13.0}, "CCSD(T) against ωB97M-V": {"on_each_member's_sign": {"agree": 7, "disagree": 0}, "on_each_pair's_order": {"agree": 20, "disagree": 0, "too_close_to_tell": 1}, "mean_difference": 0.204, "mean_absolute_difference_as_percent_of_the_mean_size": 1.9, "mean_absolute_difference_in_changes_between_members_as_percent_of_their_mean_size": 7.5}}}, {"quantity": "the threshold at 0 K of dissociative attachment, with the electron on what remains, in eV", "methods_and_checks": ["A threshold is the least energy that an electron has to bring for the parts at rest, with no barrier or resonance calculated, and a negative one means that the step gives out energy. Single points in PySCF, in a triple-zeta basis with diffuse functions (quadruple zeta for CCSD(T)), on ωB97X-D3(BJ) structures, with a shared spin–orbit shift and, unless the value is vertical, zero-point energy. A member may never have been made. Each ion has the lowest form that any start reached. Other isomers weren't searched for, and may lie lower. Thresholds of attachment aren't checked against measurements."], "members": [{"member": "e⁻ + AgCl(C2H4) → AgCl⁻ + C2H4 (L = C2H4, ethylene)", "ωB97M-V": -0.36, "PBE0-D3(BJ)": -0.38, "r²SCAN-D4": -0.33, "B2GP-PLYP-D3(BJ)": -0.33, "CCSD(T)": -0.38}, {"member": "e⁻ + AgCl(CO) → AgCl⁻ + CO (L = CO, carbonyl)", "ωB97M-V": -0.44, "PBE0-D3(BJ)": -0.37, "r²SCAN-D4": -0.27, "B2GP-PLYP-D3(BJ)": -0.35, "CCSD(T)": -0.43}, {"member": "e⁻ + AgCl(N2) → AgCl⁻ + N2 (L = N2, dinitrogen)", "ωB97M-V": -0.97, "PBE0-D3(BJ)": -1.01, "r²SCAN-D4": -0.98, "B2GP-PLYP-D3(BJ)": -0.96, "CCSD(T)": -1.0}, {"member": "e⁻ + AgCl(CNMe) → AgCl⁻ + CNMe (L = CNMe, methyl isocyanide)", "ωB97M-V": 0.12, "PBE0-D3(BJ)": 0.16, "r²SCAN-D4": 0.21, "B2GP-PLYP-D3(BJ)": 0.22, "CCSD(T)": 0.16}, {"member": "e⁻ + AgCl(PH3) → AgCl⁻ + PH3 (L = PH3, phosphine)", "ωB97M-V": -0.19, "PBE0-D3(BJ)": -0.18, "r²SCAN-D4": -0.16, "B2GP-PLYP-D3(BJ)": -0.1, "CCSD(T)": -0.18}, {"member": "e⁻ + AgCl(PMe3) → AgCl⁻ + PMe3 (L = PMe3, trimethylphosphine)", "ωB97M-V": 0.34, "PBE0-D3(BJ)": 0.38, "r²SCAN-D4": 0.4, "B2GP-PLYP-D3(BJ)": 0.48, "CCSD(T)": 0.38}, {"member": "e⁻ + AgCl(NH3) → AgCl⁻ + NH3 (L = NH3, ammine)", "ωB97M-V": -0.22, "PBE0-D3(BJ)": -0.29, "r²SCAN-D4": -0.3, "B2GP-PLYP-D3(BJ)": -0.22, "CCSD(T)": -0.24}], "agreement": {"margin": 0.05, "all methods": {"on_each_member's_sign": {"agree": 7, "disagree": 0}, "on_each_pair's_order": {"agree": 17, "disagree": 1, "too_close_to_tell": 3}}, "PBE0-D3(BJ) against ωB97M-V": {"on_each_member's_sign": {"agree": 7, "disagree": 0}, "on_each_pair's_order": {"agree": 19, "disagree": 0, "too_close_to_tell": 2}, "mean_difference": 0.00429, "mean_absolute_difference_as_percent_of_the_mean_size": 11.0, "mean_absolute_difference_in_changes_between_members_as_percent_of_their_mean_size": 12.3}, "r²SCAN-D4 against ωB97M-V": {"on_each_member's_sign": {"agree": 7, "disagree": 0}, "on_each_pair's_order": {"agree": 17, "disagree": 1, "too_close_to_tell": 3}, "mean_difference": 0.0414, "mean_absolute_difference_as_percent_of_the_mean_size": 17.8, "mean_absolute_difference_in_changes_between_members_as_percent_of_their_mean_size": 18.8}, "B2GP-PLYP-D3(BJ) against ωB97M-V": {"on_each_member's_sign": {"agree": 7, "disagree": 0}, "on_each_pair's_order": {"agree": 19, "disagree": 0, "too_close_to_tell": 2}, "mean_difference": 0.0657, "mean_absolute_difference_as_percent_of_the_mean_size": 17.4, "mean_absolute_difference_in_changes_between_members_as_percent_of_their_mean_size": 12.6}, "CCSD(T) against ωB97M-V": {"on_each_member's_sign": {"agree": 7, "disagree": 0}, "on_each_pair's_order": {"agree": 19, "disagree": 0, "too_close_to_tell": 2}, "mean_difference": 0.00429, "mean_absolute_difference_as_percent_of_the_mean_size": 6.4, "mean_absolute_difference_in_changes_between_members_as_percent_of_their_mean_size": 6.9}}}]}